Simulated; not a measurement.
{"formula": "Fe2Al9", "space_group": "P2_1/c", "property": "Bader charges", "method": {"name": "r²SCAN, with Bader's analysis of the density", "program": "our DFT code", "known_error": "In our tests on over 100 crystals, our DFT code's and VASP's mean charges of an element differed by 0.01 e in the median, and by about 0.3 e at most, in perchlorates, where our DFT code's match a calculation with all the electrons."}, "notes": ["Sites are numbered by element in the order of the structure's list, and are given only where an element's atoms differ by 0.05 e or more.", "A Bader charge is not an oxidation state: in a salt it's usually smaller, and in an alloy it also counts how the atoms share the space.", "Our own script averages the atoms' charges, and gives any maximum of the density on a bond between two like atoms of a non-metal or metalloid to those atoms.", "Electrons between the atoms, as in an electride, count as an atom's unless the density has a maximum there.", "The remaining notes are on the crystal's structure and ground state.", "r²SCAN puts the magnetic metals Cr, Fe and Co too low in energy beside many of their compounds, so one that has been made can seem unstable, most of all where that element is among its competing phases."], "caution": "The crystal's structure or ground state is in some doubt; see the notes after the results.", "values": {"mean_charges_e": {"Fe": -5.34, "Al": 1.19}, "charges_of_unlike_sites_e": {"Al1": 1.52, "Al2": 1.29, "Al3": 1.05, "Al4": 0.98, "Al5": 1.26}, "mean_basin_volumes_Å3": {"Fe": 34.2, "Al": 10.7}}, "structure": {"cell": {"a": 6.089, "b": 6.326, "c": 8.601, "beta": 95.08}, "sites": [["Fe", "4e", 0.263, 0.1173, 0.834], ["Al", "2a", 0, 0, 0], ["Al", "4e", 0.0755, 0.6928, 0.2247], ["Al", "4e", 0.2212, 0.1196, 0.5454], ["Al", "4e", 0.3906, 0.6875, 0.4941], ["Al", "4e", 0.4178, 0.0471, 0.2703]], "relaxed_in": "r²SCAN", "starting_structure": "a calculated one from the Materials Project"}, "ground_state": {"method": "r²SCAN", "program": "our DFT code", "energy_above_hull_meV_per_atom": 35, "magnetic_order": "ferromagnetic", "kind_of_order_is_decided_in_this_method": false}, "notes_on_the_results": {"notes": ["The remaining notes are on the crystal's structure and ground state.", "The magnetic order is undecided, since the lowest states are too close to rank with confidence. DFT often gives a metal weak moments that the real one lacks, so this one's may not be real."]}, "run_times": {"this_property": ["Our DFT code, r²SCAN single point with Bader charges (22 atoms, 288 k-points, spin-polarised): 60 s on 16 vCPUs (AMD EPYC)."]}}